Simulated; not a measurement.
{"formula": "CaIr2O6", "space_group": "Pnma", "property": "surface energy and work function", "of": {"face": "(1 0 0)", "termination": "2 O, with O at 0.75 Å beneath it as cut"}, "method": {"name": "r²SCAN on a slab", "program": "our DFT code", "known_error": "In our r²SCAN tests on four faces of Fe and Ni, work functions were 0.25 to 1.0 eV too low, and Fe's mean surface energy matched measurement; other magnets' are untested."}, "notes": ["The slab was started in the crystal's magnetic order, and no other was tried at the face.", "The surface stress is rough: in our test on one face of a metal, it went from 0.8 to 1.9 N/m with the mesh and the thickness.", "The moments are sizes, for each element's outermost atoms, however deep those lie. Each is within a sphere whose radius is about 0.4 of its atom's shortest bond, so a change in that bond at the face changes the value by that alone.", "The cut breaks 10.4 Ir–O (1.93 Å) bonds per nm², for the two new faces together.", "The slab is bare and stoichiometric. A learned potential (PET-OMat) chose its cut and starting positions, from which r²SCAN relaxed it. A reconstruction may have been missed, and no other thickness was tried.", "The values leave out spin–orbit coupling.", "The remaining notes are on the crystal's structure and ground state.", "Without a U, r²SCAN can turn an insulating oxide or halide with moments into a metal.", "The magnetic orders were compared without spin–orbit coupling, which is strong on Ir, and can change which is lowest.", "r²SCAN can give a metal moments that are too large, or that the real one lacks, and can choose the wrong order."], "caution": "Some of these results are doubtful; see the notes after them.", "structure": {"cell": {"a": 10.926, "b": 7.276, "c": 5.285}, "sites": [["Ca", "4c", 0.0454, 0.25, 0.0398], ["Ir", "8d", 0.1386, 0.5013, 0.5593], ["O", "4c", 0.1461, 0.25, 0.4345], ["O", "4c", 0.3738, 0.25, 0.1861], ["O", "8d", 0.0237, 0.5428, 0.2731], ["O", "8d", 0.2143, 0.0653, 0.8777]], "relaxed_in": "r²SCAN", "starting_structure": "a guess, made by putting other elements into another crystal's structure, and relaxing or resizing it with learned potentials", "slab": {"atoms": 36, "thickness_A": 10.9, "surface_cell": {"a": 5.28, "b": 7.28, "gamma": 90.0}}}, "values": {"surface_energy_J_per_m2": 1.33, "work_function_eV": 6.76, "tensile_surface_stress_averaged_over_directions_N_per_m": 0.4, "outer_atoms_move_out_from_slab_middle_A": {"O": 0.91}, "moment_within_spheres_of_topmost_atoms_μB": {"Ir": 0.01}, "their_moment_within_spheres_in_the_crystal_μB": {"Ir": 0.58}}, "ground_state": {"method": "r²SCAN", "program": "our DFT code", "energy_above_hull_meV_per_atom": 4, "magnetic_order": "antiferromagnetic"}, "notes_on_the_results": {"notes": ["Those differ slightly, which adds to the error of any difference between the runs, and can by itself fail a check.", "Relaxing moves O atoms by up to 1.8 Å, so the values are of a face that has rearranged, and may no longer end as it was cut.", "The remaining notes are on the crystal's structure and ground state.", "An estimate puts this formula's other structure higher. It rests on a stored DFT result in VASP's r²SCAN, shifted by a fit to the scale of our DFT code's r²SCAN. Only the shift depends on a structure that a learned potential relaxed.", "Spin–orbit coupling takes the ground state's density of states at the Fermi level from 0.28 to 0.50 per eV per atom.", "By the formula's charges, its Ir has four 5d electrons, and in an octahedron spin–orbit coupling usually leaves such an ion with no moment (J = 0). So the real crystal may well have no moments on Ir, and no order of them. In our tests K₂OsBr₆ and Ba₂YIrO₆ kept their moments even with the coupling, though both are really non-magnetic (Warzanowski et al., doi:10.1103/PhysRevB.108.125120, 2023; and Hammerath et al., arXiv:1707.06027, 2017).", "Spin–orbit coupling takes the ground state's largest spin moment from 0.58 to 0.34 μB."]}, "run_times": {"this_property": ["The learned potential PET-OMat, first guess at the structure, which DFT may not use (36 atoms): 13 s on 4 vCPUs (AMD EPYC).", "The learned potential PET-OMat, screening and relaxations of candidate slabs, 5 runs: from 2.1 min (at most 96 atoms, 1 face) to 8.8 min (at most 157 atoms, 9 faces) on 16 vCPUs (AMD EPYC), summing to 22 min.", "Our DFT code, r²SCAN relaxation in a fixed cell, 3 runs (spin-polarised, cell with vacuum): from 2.2 min (36 atoms, 35 k-points, 9 steps) to 8.1 min (72 atoms, 21 k-points, 8 steps) on 16 vCPUs (AMD EPYC), summing to 17 min.", "Our DFT code, r²SCAN single point, 8 runs (spin-polarised): from 2.1 min (36 atoms, 88 k-points, cell with vacuum) to 7.5 min (72 atoms, 55 k-points, cell with vacuum) on 16 vCPUs (AMD EPYC), summing to 37 min.", "Our DFT code, r²SCAN relaxation in a fixed cell (72 atoms, 28 k-points, spin-polarised, cell with vacuum, 7 steps): 52 min on 16 vCPUs (AMD EPYC).", "Our DFT code, r²SCAN relaxation in a fixed cell (72 atoms, 21 k-points, spin-polarised, cell with vacuum, 11 steps): 2.8 h on 32 vCPUs (AMD EPYC).", "Our DFT code, r²SCAN single point with band energies (72 atoms, 55 k-points, bands at 18 k-points, spin-polarised, cell with vacuum): 5.1 min on 16 vCPUs (AMD EPYC).", "Our DFT code, r²SCAN relaxation in a fixed cell, with its SCF unconverged (72 atoms, 21 k-points, spin-polarised, cell with vacuum): 36 min on 16 vCPUs (AMD EPYC).", "Together these used 135 vCPU-hours.", "These runs were for 5 cuts of its faces together."]}}